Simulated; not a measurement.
{"formula": "HfMn4Sn", "space_group": "F-43m", "property": "Bader charges", "method": {"name": "r²SCAN, with Bader's analysis of the density", "program": "our DFT code", "known_error": "In our tests on over 100 crystals, our DFT code's and VASP's mean charges of an element differed by 0.01 e in the median, and by about 0.3 e at most, in perchlorates, where our DFT code's match a calculation with all the electrons."}, "notes": ["A Bader charge is not an oxidation state: in a salt it's usually smaller, and in an alloy it also counts how the atoms share the space.", "Our own script averages the atoms' charges, and gives any maximum of the density on a bond between two like atoms of a non-metal or metalloid to those atoms.", "Electrons between the atoms, as in an electride, count as an atom's unless the density has a maximum there.", "The values leave out spin–orbit coupling.", "The remaining notes are on the crystal's structure and ground state.", "r²SCAN can give a metal moments that are too large, or that the real one lacks, and can choose the wrong order.", "r²SCAN's large moments on Mn made several metals' volumes over 5% too large in our tests."], "caution": "The crystal's structure or ground state is in some doubt; see the notes after the results.", "structure": {"cell": {"a": 7.239}, "sites": [["Hf", "4a", 0, 0, 0], ["Mn", "16e", 0.6246, 0.6246, 0.6246], ["Sn", "4c", 0.25, 0.25, 0.25]], "relaxed_in": "r²SCAN", "starting_structure": "a calculated one from the Alexandria database"}, "values": {"mean_charges_e": {"Hf": 1.29, "Mn": -0.21, "Sn": -0.45}, "mean_basin_volumes_Å3": {"Hf": 15.4, "Mn": 14.3, "Sn": 22.0}}, "ground_state": {"method": "r²SCAN", "program": "our DFT code", "energy_above_hull_meV_per_atom": 61, "magnetic_order": "antiferromagnetic"}, "notes_on_the_results": {"notes": ["The remaining notes are on the crystal's structure and ground state.", "In its magnetic order, a distortion strains the crystal by up to 1.1% and shifts atoms by up to 0.03 Å, which is averaged out in the structure that is given."]}, "run_times": {"this_property": ["Our DFT code, r²SCAN single point with Bader charges (12 atoms, 490 k-points, spin-polarised): 48 s on 16 vCPUs (Intel Xeon)."]}}